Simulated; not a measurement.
{"title": "C(CH₃)₃* → H* + CH₂C(CH₃)₂(g), at a threefold atom at the trench's edge and the dimer atom that it bears (Ga–C(CH₃)₃ and bare As) on GaAs(001)-β2(2×4)", "sort": "β-hydride elimination", "process": "epitaxy on GaAs from the vapour, or its doping, pretreatment or contamination", "equation": "C(CH₃)₃* → H* + CH₂C(CH₃)₂(g)", "surface": "GaAs(001)-β2(2×4): two As dimers on top and one in a trench. It is clean but for the reacting site. The site is a threefold atom at the trench's edge and the dimer atom that it bears (Ga and As), of which the first bears C(CH₃)₃ and the second nothing. In the equation, * marks a group on the surface.", "series": [{"series": "β-hydride elimination, as the reaction changes (crystal: GaAs; face: (001)-β2(2×4); cover of the other sites: none; site: a threefold atom at the trench's edge and the dimer atom that it bears; other atom's group: nothing)", "what_changes": "the reaction", "here": "C(CH₃)₃* → H* + CH₂C(CH₃)₂(g), at a threefold atom at the trench's edge and the dimer atom that it bears (Ga–C(CH₃)₃ and bare As)"}, {"series": "β-hydride elimination, as the site changes (reaction: C(CH₃)₃* → H* + CH₂C(CH₃)₂(g); crystal: GaAs; face: (001)-β2(2×4); cover of the other sites: none; other atom's group: nothing)", "what_changes": "the site", "here": "at a threefold atom at the trench's edge and the dimer atom that it bears (Ga–C(CH₃)₃ and bare As)"}, {"series": "β-hydride elimination, as the crystal changes (reaction: C(CH₃)₃* → H* + CH₂C(CH₃)₂(g); face: (001)-β2(2×4); cover of the other sites: none; site: a threefold atom at the trench's edge and the dimer atom that it bears; other atom's group: nothing)", "what_changes": "the crystal", "here": "GaAs, at a threefold atom at the trench's edge and the dimer atom that it bears (Ga–C(CH₃)₃ and bare As)"}], "method": {"slab": "The slab has 7 atomic layers, and was built at the bulk's r²SCAN+rVV10 lattice constants. Its lowest two layers are held, as is the underside's ending of H on three dangling bonds in four. The top's reconstruction and cover were chosen, and weren't tested against others. For this record DFT relaxed all but the 56 held atoms of the slab's 137 (Ga₄₄As₅₆C₄H₃₃), in a periodic cell of 15.97 by 15.97 Å at 90° (2.55 nm²) that is 25 Å high.", "dft": "Plane-wave PAW DFT in our DFT code, with a cutoff of 510 eV (around which the plane waves fade out), the single k-point (0.25, 0.25), Gaussian smearing of 0.02 eV and a dipole correction. Each gas is one molecule in a box, at the same cutoff. Structures were converged on r²SCAN+rVV10's own forces, to 0.03 eV/Å unless a doubt says otherwise, by our optimiser, in which a learned potential only chooses the next point. Each energy is then a single point with a search for lower electronic states, magnetic ones included. The values in HSE06-D3(BJ), rev-vdW-DF2 and RPBE are such single points on r²SCAN+rVV10's structures, and not those methods' own minima or saddles. RPBE has no dispersion term, so can put a state that dispersion binds, as it does a large adsorbed molecule, far too high.", "search": "Paths were searched with the potential PET-MAD (PET-MAD-S 1.6, learned from r²SCAN without spin), with D3(BJ) added. From 12 choices of reacting atoms it relaxed 100 poses with the bonds half made, tried to climb from 16 of them to saddles, and drove the bonds from 10 other starts, and found 8 paths, repeats included. The choices were of these sorts: the group's β H atom goes to the Ga atom that bore the alkyl; the group's β H atom goes to a surface As atom that is bonded to its site; the group's β H atom goes to a surface As atom that is two bonds from its site; the group's β H atom goes to a surface Ga atom that is two bonds from its site. 3 of the lowest paths were then tried in DFT. The record gives one that runs downhill from the gas if there is one, and otherwise the lowest, preferring those without side reactions. Each saddle has a negative curvature in DFT, and was followed down on both sides. A lower path, or another reaction altogether, may exist.", "zero_point_terms": "They are harmonic, from the vibrations of 17 atoms at and around the reacting bonds, with all the others held. Each is for r²SCAN+rVV10's own states, and needn't suit a method whose value is between others.", "warnings": "The optimiser's points go through the program's interface for dynamics, which can warn of a trajectory's energy whenever the search jumps to an unrelated structure. A real change of electronic state at a given structure shows against its single point, and is then listed as a doubt."}, "known_errors": ["Too few measurements were found to check this sort of step. Against 2 barriers to ethylene's leaving from ethyl groups on Si(001), with and without Ge, with zero-point terms added and the lowest of our mechanisms for each, r²SCAN+rVV10 was off by 0.06 eV on average (3% of their mean size), and too high in 1. On the same structures the error was 0.17 eV (9%) in HSE06-D3(BJ), 0.16 eV (8%) in rev-vdW-DF2, 0.59 eV (31%) in RPBE. Both references rest on desorption peaks with an assumed prefactor, and are uncertain by about 15%.", "In 94 random steps of this kind, a second search with two to four times the tries found a path more than 0.1 eV lower, or one with no barrier, in 6, where barriers averaged 1.0 eV. Six slower ones hadn't ended, and neither search can find a mechanism that wasn't among its routes.", "On our structures, mostly of non-metals, VASP's single points repeated 133 of r²SCAN+rVV10's barriers to 0.008 eV on average (1% of their mean size), and 159 reaction energies to 0.012 eV (1%). A finer k-mesh moved such values by under 0.01 eV on average (under 1%), and by 0.17 eV at most.", "Energies are electronic ones, extrapolated to no smearing, with no zero-point, thermal or entropy terms and no spin–orbit coupling. They hold for this slab and coverage, and the slab's size wasn't varied for this case."], "reacting_bonds": {"site_and_mechanism": "the group's β H atom goes to the Ga atom that bore the alkyl", "bonds_to_form": ["H136–Ga14"], "bonds_to_break": ["C134–H136", "Ga14–C125"], "bonds_free_to_break_or_stay": ["Ga14–C134"]}, "outcome": "Two saddles were found on the path.", "values": [{"quantity": "barrier", "definition": "The energy of saddle 2 less that of the surface before the step. It's the path's largest rise from a minimum to a later saddle.", "eV": {"r²SCAN+rVV10": 1.4, "HSE06-D3(BJ)": 1.6, "rev-vdW-DF2": 1.19, "RPBE": 0.92}, "agreement": "The slab's 3 methods with dispersion span 0.41 eV, or 29% of r²SCAN+rVV10's value.", "zero_point_term_to_add_eV": {"r²SCAN+rVV10": -0.21}}, {"quantity": "reverse barrier", "definition": "The energy of saddle 2 less that of the path's end. It's the largest such rise on the way back from the path's end.", "eV": {"r²SCAN+rVV10": 0.47, "HSE06-D3(BJ)": 0.63, "rev-vdW-DF2": 0.32, "RPBE": 0.23}, "agreement": "The slab's 3 methods with dispersion span 0.31 eV, or 66% of r²SCAN+rVV10's value.", "zero_point_term_to_add_eV": {"r²SCAN+rVV10": -0.06}}, {"quantity": "largest rise", "definition": "Each method's own largest rise from one state to a later one, between the reactants and the products, among the states that it calculated. In r²SCAN+rVV10 it's from the surface before the step to saddle 2.", "eV": {"r²SCAN+rVV10": 1.4, "HSE06-D3(BJ)": 1.6, "rev-vdW-DF2": 1.24, "RPBE": 0.92}, "agreement": "The slab's 3 methods with dispersion span 0.36 eV, or 26% of r²SCAN+rVV10's value.", "zero_point_term_to_add_eV": {"r²SCAN+rVV10": -0.21}}, {"quantity": "reaction energy", "definition": "The energy of the products apart less that of the surface before the step. It's negative where the step releases energy. The surface after was relaxed from this path's end, and may not be in its lowest form.", "eV": {"r²SCAN+rVV10": 1.35, "HSE06-D3(BJ)": 1.5, "rev-vdW-DF2": 1.24, "RPBE": 0.42}, "agreement": "The slab's 3 methods with dispersion agree on the sign, and span 0.26 eV, or 19% of r²SCAN+rVV10's value. RPBE, without dispersion, has the same sign as r²SCAN+rVV10.", "zero_point_term_to_add_eV": {"r²SCAN+rVV10": -0.17}}, {"quantity": "reaction energy before anything leaves", "definition": "The energy of the path's end less that of the surface before the step.", "eV": {"r²SCAN+rVV10": 0.94, "HSE06-D3(BJ)": 0.97, "rev-vdW-DF2": 0.87, "RPBE": 0.69}, "agreement": "The slab's 3 methods with dispersion agree on the sign, and span 0.10 eV, or 11% of r²SCAN+rVV10's value. RPBE, without dispersion, has the same sign as r²SCAN+rVV10.", "zero_point_term_to_add_eV": {"r²SCAN+rVV10": -0.15}}, {"quantity": "desorption energy of what leaves", "definition": "The energy of the products apart less that of the path's end. It includes the surface's relaxation afterwards, and no barrier to it was searched for.", "eV": {"r²SCAN+rVV10": 0.41, "HSE06-D3(BJ)": 0.54, "rev-vdW-DF2": 0.37, "RPBE": -0.27}, "agreement": "The slab's 3 methods with dispersion agree on the sign, and span 0.17 eV, or 41% of r²SCAN+rVV10's value. RPBE, without dispersion, has the opposite sign to r²SCAN+rVV10.", "zero_point_term_to_add_eV": {"r²SCAN+rVV10": -0.02}}], "rate_constants": {"about": "log₁₀ of rates in s⁻¹ over one saddle at one site, by harmonic transition-state theory. Each takes its method's energies, and r²SCAN+rVV10's quantum vibrations of the atoms that the zero-point terms cover, with those under 50 cm⁻¹ raised to that. The spread is that of the methods with dispersion. It isn't the whole error, since tunnelling, other paths, anharmonic motion and the other atoms' entropy are left out. None is given where a barrier is too low for the theory, or from a molecule that the method binds by under 3kT. They haven't been checked against measurements, and aren't rates of growth or etching.", "tables": [{"of": "From the surface before the step over saddle 2.", "rates": [{"celsius": 400, "log10_per_second": {"r²SCAN+rVV10": 4.8, "HSE06-D3(BJ)": 3.4, "rev-vdW-DF2": 6.4, "RPBE": 8.4}, "spread_in_decades": 3.0}, {"celsius": 550, "log10_per_second": {"r²SCAN+rVV10": 6.6, "HSE06-D3(BJ)": 5.4, "rev-vdW-DF2": 7.9, "RPBE": 9.5}, "spread_in_decades": 2.5}, {"celsius": 700, "log10_per_second": {"r²SCAN+rVV10": 7.8, "HSE06-D3(BJ)": 6.8, "rev-vdW-DF2": 8.9, "RPBE": 10.3}, "spread_in_decades": 2.1}]}, {"of": "Backwards from the path's end over saddle 2. The molecule can desorb instead, so this doesn't rank gases by how readily they react.", "rates": [{"celsius": 400, "log10_per_second": {"r²SCAN+rVV10": 9.4, "HSE06-D3(BJ)": 8.2, "rev-vdW-DF2": 10.5, "RPBE": null}, "spread_in_decades": 2.3}, {"celsius": 550, "log10_per_second": {"r²SCAN+rVV10": 10.0, "HSE06-D3(BJ)": 9.0, "rev-vdW-DF2": 10.9, "RPBE": null}, "spread_in_decades": 1.9}, {"celsius": 700, "log10_per_second": {"r²SCAN+rVV10": 10.4, "HSE06-D3(BJ)": 9.6, "rev-vdW-DF2": 11.2, "RPBE": null}, "spread_in_decades": 1.6}]}]}, "notes": ["Where two minima follow each other on the path, the saddle between them wasn't located. They can differ in conformation or in bonding."], "states": {"about": "All of these are r²SCAN+rVV10's, unless a key names another method. An atom's number is its place in the cell, and a bonded neighbour is any atom within about 1.3 times the sum of the covalent radii, which at a saddle can be a mere contact. Energies count from the surface before the step, with any arriving gas far away. An imaginary wavenumber is from DFT's curvature along a direction that the optimiser's model gave, so its size is a lower limit. Stiff vibrations are the harmonic ones above 1300 cm⁻¹, of the atoms around the reacting bonds alone. Bader's charges are left out where their basins were doubtful, and on a slab with covalent bonds between like atoms, where their signs can mislead. Löwdin's are on another scale, and are too positive by the electrons that their orbitals miss, as their mean shows. Atoms' moments are Hirshfeld's. A slab's gap and edges are those of the whole thin slab at its k-points, surface states and underside included, so they aren't the material's own. Those points omit Γ, so they can overstate even the slab's gap, and serve only to compare states. Where a molecule has no bound empty level, its LUMO is a state of its box. The dipole is the whole cell's, and is positive where its positive end is on top.", "in_order": [{"state": "the surface before the step", "is": "a minimum", "energy_eV": 0.0, "lengths_Å": {"H136–Ga14": 3.05, "C134–H136": 1.09, "Ga14–C125": 2.01, "Ga14–C134": 2.87}, "bonded_neighbours_Å": {"Ga14": "C125 2.01, As31 2.48, As4 2.50, As27 2.53", "C125": "C126 1.52, C130 1.53, C134 1.53, Ga14 2.01", "C134": "H136 1.09, H137 1.09, H135 1.10, C125 1.53", "H136": "C134 1.09"}, "loewdin_charges_e": {"Ga14": 0.24, "C125": -0.09, "C134": -0.45, "H136": 0.18, "mean of all atoms": 0.03}, "moments_muB": {"cell": 1.0, "As4": 0.56}, "gap_eV": {"r²SCAN+rVV10": 0.43, "HSE06-D3(BJ)": 0.82}, "band_edges_from_the_vacuum_eV": {"r²SCAN+rVV10": {"highest_filled": -5.2, "lowest_empty": -4.78}, "HSE06-D3(BJ)": {"highest_filled": -5.41, "lowest_empty": -4.58}}, "dipole_e_Å": -0.65}, {"state": "the path's start", "is": "a minimum", "energy_eV": 0.0, "lengths_Å": {"H136–Ga14": 3.04, "C134–H136": 1.09, "Ga14–C125": 2.01, "Ga14–C134": 2.87}}, {"state": "saddle 1", "is": "a saddle", "energy_eV": 0.76, "lengths_Å": {"H136–Ga14": 3.47, "C134–H136": 1.1, "Ga14–C125": 3.88, "Ga14–C134": 3.68}, "angles_deg": {"C134–H136–Ga14": 92, "C125–Ga14–H136": 33, "C134–Ga14–H136": 17}, "imaginary_wavenumber_per_cm": 60, "bonded_neighbours_Å": {"Ga14": "As4 2.39, As31 2.41, As27 2.46", "C125": "C130 1.49, C126 1.49, C134 1.49", "C134": "H135 1.09, H137 1.10, H136 1.10, C125 1.49", "H136": "C134 1.10"}, "loewdin_charges_e": {"Ga14": 0.22, "C125": 0.09, "C134": -0.45, "H136": 0.18, "mean of all atoms": 0.03}, "moments_muB": {"cell": 1.0, "C125": 0.58}, "gap_eV": {"r²SCAN+rVV10": 0.73, "HSE06-D3(BJ)": 1.32}, "dipole_e_Å": -0.74}, {"state": "intermediate 1", "is": "a minimum", "energy_eV": 0.73, "lengths_Å": {"H136–Ga14": 3.08, "C134–H136": 1.11, "Ga14–C125": 4.26, "Ga14–C134": 3.85}}, {"state": "intermediate 2", "is": "a minimum", "energy_eV": 0.69, "lengths_Å": {"H136–Ga14": 2.4, "C134–H136": 1.13, "Ga14–C125": 4.49, "Ga14–C134": 3.28}}, {"state": "saddle 2", "is": "a saddle", "energy_eV": 1.4, "lengths_Å": {"H136–Ga14": 1.65, "C134–H136": 1.8, "Ga14–C125": 4.17, "Ga14–C134": 3.39}, "angles_deg": {"C134–H136–Ga14": 158, "C125–Ga14–H136": 8, "C134–Ga14–H136": 12}, "imaginary_wavenumber_per_cm": 413, "bonded_neighbours_Å": {"Ga14": "H136 1.65, As4 2.44, As31 2.45, As27 2.52", "C125": "C134 1.36, C130 1.49, C126 1.49", "C134": "H135 1.08, H137 1.08, C125 1.36", "H136": "Ga14 1.65"}, "loewdin_charges_e": {"Ga14": 0.09, "C125": 0.16, "C134": -0.3, "H136": -0.01, "mean of all atoms": 0.03}, "moments_muB": {"cell": 1.0, "C125": 0.15}, "gap_eV": {"r²SCAN+rVV10": 0.13, "HSE06-D3(BJ)": 0.25}, "dipole_e_Å": -0.7}, {"state": "the path's end", "is": "a minimum", "energy_eV": 0.94, "lengths_Å": {"H136–Ga14": 1.55, "C134–H136": 3.4, "Ga14–C125": 5.56, "Ga14–C134": 4.9}, "bonded_neighbours_Å": {"Ga14": "H136 1.55, As31 2.46, As4 2.48, As27 2.50", "C125": "C134 1.33, C130 1.50, C126 1.50", "C134": "H137 1.08, H135 1.08, C125 1.33", "H136": "Ga14 1.55"}, "loewdin_charges_e": {"Ga14": 0.13, "C125": 0.1, "C134": -0.34, "H136": -0.07, "mean of all atoms": 0.03}, "moments_muB": {"cell": 1.0, "As4": 0.56}, "gap_eV": {"r²SCAN+rVV10": 0.39, "HSE06-D3(BJ)": 0.77}, "dipole_e_Å": -0.75}, {"state": "the surface after the step", "is": "a minimum", "lengths_Å": {"H136–Ga14": 1.55}, "stiff_vibrations_per_cm": [1954], "bonded_neighbours_Å": {"Ga14": "H136 1.55, As31 2.46, As4 2.48, As27 2.50", "H136": "Ga14 1.55"}, "loewdin_charges_e": {"Ga14": 0.14, "H136": -0.07, "mean of all atoms": 0.03}, "moments_muB": {"cell": 1.0, "As4": 0.56}, "gap_eV": {"r²SCAN+rVV10": 0.39, "HSE06-D3(BJ)": 0.78}, "band_edges_from_the_vacuum_eV": {"r²SCAN+rVV10": {"highest_filled": -5.3, "lowest_empty": -4.91}, "HSE06-D3(BJ)": {"highest_filled": -5.49, "lowest_empty": -4.71}}, "dipole_e_Å": -0.78}, {"state": "the leaving gas", "is": "a molecule of C₄H₈", "bonded_neighbours_Å": {"C125": "C134 1.33, C126 1.50, C130 1.50", "C134": "H135 1.08, H137 1.08, C125 1.33"}, "loewdin_charges_e": {"C125": 0.1, "C134": -0.36, "mean of all atoms": 0.04}, "homo_lumo_gap_eV": {"r²SCAN+rVV10": 5.79, "HSE06-D3(BJ)": 6.18}}]}, "structures": {"about": "Positions in Å of the reacting groups and the atoms that hold them, with the vacuum along +z. The slab is periodic in its plane, so two bonded atoms may be printed a cell apart. The minima and saddles are r²SCAN+rVV10's.", "the path's start": "As4 7.96 6.87 15.20; Ga14 10.13 6.15 14.20; As27 10.09 4.03 12.82; As31 10.15 7.94 12.48; C125 11.54 6.24 15.63; C126 12.87 5.72 15.09; H127 13.65 5.82 15.85; H128 12.81 4.66 14.82; H129 13.20 6.28 14.21; C130 11.68 7.69 16.08; H131 12.43 7.76 16.87; H132 12.02 8.34 15.26; H133 10.74 8.09 16.48; C134 11.08 5.37 16.79; H135 10.14 5.72 17.23; H136 10.94 4.32 16.49; H137 11.84 5.37 17.59", "saddle 1": "As4 8.03 6.71 15.61; Ga14 9.49 6.13 13.81; As27 10.08 3.98 12.77; As31 10.14 7.99 12.42; C125 12.76 6.13 15.91; C126 14.16 6.07 15.43; H127 14.74 6.94 15.74; H128 14.66 5.16 15.77; H129 14.21 6.05 14.33; C130 12.09 7.45 16.05; H131 12.73 8.16 16.59; H132 11.92 7.93 15.07; H133 11.13 7.39 16.56; C134 12.03 4.85 16.15; H135 11.00 5.01 16.48; H136 12.02 4.22 15.25; H137 12.54 4.25 16.92", "saddle 2": "As4 8.01 6.72 15.59; Ga14 9.86 6.16 14.09; As27 10.06 4.02 12.78; As31 10.13 7.95 12.45; C125 13.43 6.60 16.22; C126 14.66 6.14 15.54; H127 15.54 6.31 16.18; H128 14.62 5.09 15.26; H129 14.83 6.74 14.63; C130 13.39 8.03 16.63; H131 14.23 8.28 17.28; H132 13.50 8.66 15.74; H133 12.46 8.29 17.13; C134 12.35 5.79 16.37; H135 11.51 6.09 16.99; H136 11.27 6.11 14.97; H137 12.41 4.73 16.11", "the path's end": "As4 8.04 6.82 15.21; Ga14 10.14 6.13 14.10; As27 10.07 4.01 12.77; As31 10.15 7.95 12.44; C125 15.17 7.25 16.18; C126 15.62 6.08 15.36; H127 16.60 5.73 15.71; H128 14.93 5.24 15.39; H129 15.74 6.38 14.30; C130 16.08 8.44 16.16; H131 17.08 8.17 16.51; H132 16.18 8.81 15.13; H133 15.70 9.25 16.78; C134 14.03 7.23 16.87; H135 13.71 8.08 17.45; H136 11.40 6.14 15.00; H137 13.39 6.36 16.86"}, "run_times": ["relaxations with the learned potential PET-MAD and D3(BJ) (137 atoms): 55 s on 8 vCPUs (AMD EPYC).", "search for the step's paths with the learned potential PET-MAD and D3(BJ) (137 atoms): 2,299 s on 16 vCPUs (AMD EPYC).", "a run of our DFT code that needed more memory, 8 runs (125 to 137 atoms): 315 to 2,384 s each on 16 vCPUs (AMD EPYC, Intel Xeon).", "r²SCAN+rVV10 relaxation in our DFT code, with the learned potential PET-MAD choosing the steps, 2 runs (125 to 137 atoms): 183 to 577 s each on 32 vCPUs (AMD EPYC).", "r²SCAN+rVV10 single point in our DFT code, with a search for lower electronic states, 8 runs (125 to 137 atoms): 391 to 1,221 s each on 16 vCPUs (AMD EPYC, Intel Xeon).", "r²SCAN+rVV10 search for saddles and their ends in our DFT code, with the learned potential PET-MAD choosing the steps (137 atoms): 10,498 s on 32 vCPUs (AMD EPYC).", "r²SCAN+rVV10 relaxation of a molecule in our DFT code, with the learned potential PET-MAD choosing the steps (12 atoms): 24 s on 8 vCPUs (AMD EPYC).", "r²SCAN+rVV10 single point of a molecule in our DFT code, with a search for lower electronic states (12 atoms): 110 s on 8 vCPUs (Intel Xeon).", "rev-vdW-DF2 single point of a molecule in our DFT code, with a search for lower electronic states (12 atoms): 47 s on 8 vCPUs (Intel Xeon).", "RPBE single point of a molecule in our DFT code, with a search for lower electronic states (12 atoms): 20 s on 8 vCPUs (Intel Xeon).", "HSE06-D3(BJ) single point of a molecule in our DFT code, with a search for lower electronic states (12 atoms): 57 s on 8 vCPUs (Intel Xeon).", "rev-vdW-DF2 single point in our DFT code, with a search for lower electronic states (137 atoms): 297 s on 16 vCPUs (AMD EPYC).", "RPBE single point in our DFT code, with a search for lower electronic states (137 atoms): 349 s on 16 vCPUs (AMD EPYC).", "HSE06-D3(BJ) single point in our DFT code, with a search for lower electronic states (137 atoms): 38 s on one H100.", "rev-vdW-DF2 single points on 4 structures in our DFT code, with a search for lower electronic states (137 atoms): 4,151 s on 16 vCPUs (Intel Xeon).", "RPBE single points on 4 structures in our DFT code, with a search for lower electronic states (137 atoms): 1,292 s on 16 vCPUs (AMD EPYC).", "HSE06-D3(BJ) single points on 4 structures in our DFT code, with a search for lower electronic states (137 atoms): 146 s on one H100.", "r²SCAN+rVV10 force constants by finite differences in our DFT code, 5 runs (125 to 137 atoms): 922 to 8,072 s each on 32 vCPUs (AMD EPYC, Intel Xeon).", "r²SCAN+rVV10 force constants by finite differences in our DFT code (12 atoms): 695 s on 8 vCPUs (Intel Xeon)."]}